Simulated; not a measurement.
{"formula": "LiAgHg2Br6", "space_group": "R-3", "property": "effective masses", "method": {"name": "r²SCAN+rVV10 without spin–orbit coupling or phonons, as the bare bands' conductivity masses, averaged over each edge's carriers at 300 K", "program": "The DFT code and BoltzTraP2 26.3.1", "known_error": "In our tests against HSE06 with spin–orbit coupling, r²SCAN's mean masses were 8% off for the electrons of 12 semiconductors and 13% off for the holes of nine, which were mostly too light."}, "notes": ["A carrier's mass is the harmonic mean over directions.", "The distance to the next band is the least at one k-point, among the states within 0.1 eV of the edge.", "Spin–orbit coupling on its heavy atoms can change the masses markedly.", "Spin–orbit coupling splits a degenerate valence top, and can make the holes' density-of-states mass lighter.", "The remaining notes are on the crystal's structure and ground state.", "r²SCAN+rVV10 puts Cu's and Ag's filled d levels too high, so such a compound's gap is typically 1 to 2 eV too narrow, and can close."], "values": {"electron_mass_mₑ": 0.35, "electron_masses_by_direction_mₑ": {"in the ab plane": 0.3, "along c": 0.5}, "electron_density_of_states_mass_mₑ": 0.35, "effective_density_of_conduction_states_at_300_K_per_cm3": 5.1e+18, "conduction_bottom_at": "Γ", "distance_to_the_next_conduction_band_eV": 0.7, "hole_mass_mₑ": 2.3, "hole_masses_by_direction_mₑ": {"in the ab plane": 2.0, "along c": 3.5}, "hole_density_of_states_mass_mₑ": 4.9, "effective_density_of_valence_states_at_300_K_per_cm3": 2.7e+20, "valence_top_at": "Γ", "distance_to_the_next_valence_band_eV": 0.0}, "structure": {"cell": {"a": 7.097, "c": 18.853}, "sites": [["Li", "3a", 0, 0, 0], ["Ag", "3b", 0, 0, 0.5], ["Hg", "6c", 0, 0, 0.2521], ["Br", "18f", 0.0113, 0.368, 0.7488]], "relaxed_in": "r²SCAN+rVV10", "starting_structure": "a calculated one from the Alexandria database"}, "ground_state": {"method": "r²SCAN+rVV10", "program": "dft", "energy_above_hull_meV_per_atom": 30, "magnetic_order": "none"}, "notes_on_the_results": {"notes": ["Two bands meet at the valence top, to within 5 meV."]}, "run_times": {"this_property": ["r²SCAN+rVV10 single point with band energies (10 atoms, 50 k-points, bands at 40 k-points): 14 s on 4 vCPUs (Intel Xeon).", "r²SCAN+rVV10 single point with band energies, 5 runs (10 atoms, 50 k-points): from 10 s (bands at 274 k-points) to 24 s (bands at 320 k-points) on 16 vCPUs (Intel Xeon), summing to 82 s.", "BoltzTraP2, band interpolation and Boltzmann transport (10 atoms, 3 bands, 680 irreducible k-points): 21 s on 4 vCPUs (AMD EPYC).", "Together these used 24 vCPU-minutes."]}}